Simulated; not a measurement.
{"formula": "Ag5In", "space_group": "C2/m", "property": "plasma frequency and Fermi velocity", "method": {"name": "r²SCAN", "program": "The DFT code and BoltzTraP2 26.3.1", "known_error": "In our tests on 28 metals, its plasma frequencies missed the measured ones by 13% in the median and were mostly too high, most of all in the magnets Fe and FeSn, at 1.7 and 2.6 times the measured."}, "notes": ["BoltzTraP2 interpolated the bands from 4057 irreducible k-points. The sums over the Fermi surface are at 300 K, without spin–orbit coupling. The plasma frequency is Drude's, unscreened. All electrons are taken to have one mean free path λ, which isn't calculated. Correlations that make electrons heavier are left out."], "structure": {"cell": {"a": 5.077, "b": 8.842, "c": 5.091, "beta": 109.24}, "sites": [["Ag", "2a", 0, 0, 0], ["Ag", "4g", 0, 0.3322, 0], ["Ag", "4h", 0, 0.1665, 0.5], ["In", "2d", 0, 0.5, 0.5]], "relaxed_in": "r²SCAN", "starting_structure": "a calculated one from the Alexandria database"}, "values": {"plasma_frequency_eV": 8.04, "rms_fermi_velocity_1e5_m_per_s": 13.0, "resistivity_times_mean_free_path_1e-16_ohm_m2": 10.2, "lowest_plasma_frequency_eV": 7.81, "highest_plasma_frequency_eV": 8.37, "resistivity_times_mean_free_path_along_best_axis_1e-16_ohm_m2": 9.59, "resistivity_times_mean_free_path_along_worst_axis_1e-16_ohm_m2": 10.8}, "ground_state": {"method": "r²SCAN", "program": "dft", "energy_above_hull_meV_per_atom": 0, "magnetic_order": "none"}, "notes_on_the_results": {"notes": ["The plasma frequency is 8.37 eV at 9° from c, 7.91 along b and 7.81 at 9° from the normal to the bc plane, with a root mean square of 8.04. On their own k-mesh, these sums have 0.26 states per eV and atom at the Fermi level.", "The resistivity times λ is 9.59 × 10⁻¹⁶ Ω m² at 17° from c, 10.2 along b and 10.8 at 17° from the normal to the bc plane, with a harmonic mean of 10.2."]}, "run_times": {"this_property": ["r²SCAN single point with band energies, 11 runs (6 atoms, 8×8×8 k-mesh): from 10 s (bands at 205 k-points) to 15 s (bands at 1,014 k-points) on 16 vCPUs (AMD EPYC), summing to 2.2 min.", "BoltzTraP2, band interpolation and Boltzmann transport, 3 runs (6 atoms, 4 bands): from 10 s (595 irreducible k-points) to 18 s (1,550 irreducible k-points) on 4 vCPUs (AMD EPYC), summing to 39 s.", "BoltzTraP2, band interpolation and Boltzmann transport (6 atoms, 4 bands, 4,057 irreducible k-points): 43 s on 32 vCPUs (AMD EPYC).", "Together these used 61 vCPU-minutes."]}}